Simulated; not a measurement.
{"series": "On fluorinated monoclinic ZrO₂(-111), with 18.0 F per nm², a reagent hands one Cl to one Zr atom, and leaves with one of the surface's halogen atoms", "what_changes": "the reagent", "about": "These values are gathered from the members' own records, and the series may have further members that aren't given here. A pair of members is compared in the methods that have both. The methods disagree on it if two put it in opposite orders, each by more than any stated margin, and it's otherwise too close to tell if one is within that margin. Signs are counted likewise. A percentage is null where the mean size is within the margin. Agreement between methods doesn't show that they're right.", "quantities": [{"quantity": "the barrier from the lowest earlier minimum on the surface to the saddle, in eV", "methods_and_checks": ["A model of a step in thermal atomic layer etching. Materials and reagents are varied systematically, so this pair needn't be a known or workable etch. A star marks what is bound to the surface. Each gas is the one written molecule, though some would condense or form dimers, as those of Al and Ga do strongly. Plane-wave PAW DFT on slabs in the DFT code, with no zero-point terms. A learned potential proposed the structures, r²SCAN+rVV10 converged them, and any other method is a single point on those. This sort missed our check against the temperatures at which chlorosilanes begin to exchange Cl for F on fluoride powders, which tests only an order. Over 14 cases, the path's highest point over the free reagent in r²SCAN+rVV10 put 16 of 22 like pairs (73%) in the measured order, where the mark was 75% and chance gives 50%. No other reagent or sort of surface was tested. Si(CH₃)₄, which doesn't react, lay above SiCl₄ on 5 of the 5 fluorides that have both values, where the mark was 5 of 6. No single step's measured barrier was found. RPBE has no dispersion term, so can put a state that dispersion binds, as it does a large adsorbed molecule, far too high. The methods' agreement is therefore also counted without it. A search with twice the effort and another seed led DFT to a highest saddle or a product over 0.1 eV lower in 8 of 28 repeated cases (by up to 1.19 eV), and to another sort of outcome in 3. On bare oxides alone, it found a lower one in 4 of 7. "], "members": [{"member": "AlCl(CH₃)₂", "note": "F* + AlCl(CH₃)₂ → Cl* + AlF(CH₃)₂. Al goes to a terminal F of the same Zr atom. The Al–F bond is already made at the path's start, and its forming may have a barrier. In r²SCAN+rVV10 this path's own products lie 1.7 eV above the saddle. It's on the prepared surface, which can rebuild to a lower form. Its own record lists a doubt. It counts from the gas bound at another site.", "r²SCAN+rVV10": 0.79, "HSE06-D3(BJ)": 0.87, "rev-vdW-DF2": 0.72, "RPBE": 0.73, "ωB97M-V": 0.75}, {"member": "AlCl₂(CH₃)", "note": "F* + AlCl₂(CH₃) → Cl* + AlFCl(CH₃). Al goes to a bridging F that isn't bonded to that Zr atom. The Al–F bond is already made at the path's start, and its forming may have a barrier. The path starts after a move of one of the surface's F, whose barrier is unknown. In r²SCAN+rVV10 this path's own products lie 1.1 eV above the saddle. It's on the prepared surface, which can rebuild to a lower form. Its own record lists a doubt. It counts from the gas bound at another site.", "r²SCAN+rVV10": 0.5, "HSE06-D3(BJ)": 0.57, "rev-vdW-DF2": 0.46, "RPBE": 0.26, "ωB97M-V": 0.54}, {"member": "AlCl₃", "note": "F* + AlCl₃ → Cl* + AlFCl₂. Al goes to a bridging F of the same Zr atom. The path starts after a move of one of the surface's F, whose barrier is unknown. In r²SCAN+rVV10 this path's own products lie 1.0 eV above the saddle. It's on the prepared surface, which can rebuild to a lower form. Its own record lists a doubt.", "r²SCAN+rVV10": 0.7, "HSE06-D3(BJ)": 0.78, "rev-vdW-DF2": 0.74, "RPBE": 0.97, "ωB97M-V": 0.72}, {"member": "BCl₃", "note": "F* + BCl₃ → Cl* + BFCl₂. B goes to a terminal F that isn't bonded to that Zr atom. The path starts after a move of one of the surface's F, whose barrier is unknown. It's on the prepared surface, which can rebuild to a lower form. Its own record lists a doubt.", "r²SCAN+rVV10": 0.45, "HSE06-D3(BJ)": 0.52, "rev-vdW-DF2": 0.54, "RPBE": 1.17, "ωB97M-V": 0.4}, {"member": "CCl₄", "note": "F* + CCl₄ → Cl* + CFCl₃. C goes to a terminal F of the same Zr atom. On its way CCl₃ is held as a cation, with a Bader charge of +0.9. In r²SCAN+rVV10 this path's own products lie 0.5 eV above the saddle. It's on the prepared surface, which can rebuild to a lower form. Its path's highest saddle is another motion's."}, {"member": "GaCl₃", "note": "F* + GaCl₃ → Cl* + GaFCl₂. Ga goes to a bridging F that isn't bonded to that Zr atom. The Ga–F bond is already made at the path's start, and its forming may have a barrier. The path starts after a move of one of the surface's F, whose barrier is unknown. In r²SCAN+rVV10 this path's own products lie 1.1 eV above the saddle. In r²SCAN+rVV10 another proposed path, which wasn't followed, has a saddle 0.2 eV lower. It's on the prepared surface, which can rebuild to a lower form. Its own record lists a doubt. It counts from the gas bound at another site.", "r²SCAN+rVV10": 0.69, "HSE06-D3(BJ)": 0.78, "rev-vdW-DF2": 0.73, "RPBE": 0.83, "ωB97M-V": 0.73}, {"member": "GeCl₄", "note": "F* + GeCl₄ → Cl* + GeFCl₃. Ge goes to a terminal F that isn't bonded to that Zr atom. The path starts after a move of one of the surface's F, whose barrier is unknown. In r²SCAN+rVV10 this path's own products lie 0.1 eV above the saddle. It's on the prepared surface, which can rebuild to a lower form. Its own record lists a doubt.", "r²SCAN+rVV10": 0.84, "HSE06-D3(BJ)": 0.91, "rev-vdW-DF2": 1.01, "RPBE": 1.9, "ωB97M-V": 0.79}, {"member": "HCl", "note": "F* + HCl → Cl* + HF. H goes to a terminal F that isn't bonded to that Zr atom. Once the gas had left, the ligand moved to another atom. It's on the prepared surface, which can rebuild to a lower form. No saddle was found on its path, and the barrier is unknown."}, {"member": "NbCl₅", "note": "F* + NbCl₅ → Cl* + NbFCl₄. Nb goes to a terminal F of the same Zr atom. The Nb–F bond is already made at the path's start, and its forming may have a barrier. In r²SCAN+rVV10 this path's own products lie 1.3 eV above the saddle. It's on the prepared surface, which can rebuild to a lower form. Its own record lists a doubt.", "r²SCAN+rVV10": 0.51, "HSE06-D3(BJ)": 0.49, "rev-vdW-DF2": 0.5, "RPBE": 0.8, "ωB97M-V": 0.46}, {"member": "SOCl₂", "note": "F* + SOCl₂ → Cl* + SOFCl. S goes to a terminal F that isn't bonded to that Zr atom. In r²SCAN+rVV10 this path's own products lie 0.2 eV above the saddle. Once the gas had left, the ligand moved to another atom. It's on the prepared surface, which can rebuild to a lower form. Its path's highest saddle is another motion's."}, {"member": "SiCl(CH₃)₃", "note": "F* + SiCl(CH₃)₃ → Cl* + SiF(CH₃)₃. Si goes to a terminal F of the same Zr atom. In r²SCAN+rVV10 this path's own products lie 0.3 eV above the saddle. It's on the prepared surface, which can rebuild to a lower form. Its own record lists a doubt.", "r²SCAN+rVV10": 1.09, "HSE06-D3(BJ)": 1.14, "rev-vdW-DF2": 1.05, "RPBE": 1.27, "ωB97M-V": 1.11}, {"member": "SiCl₂(CH₃)₂", "note": "F* + SiCl₂(CH₃)₂ → Cl* + SiFCl(CH₃)₂. Si goes to a terminal F of the same Zr atom. In r²SCAN+rVV10 this path's own products lie 0.2 eV above the saddle. It's on the prepared surface, which can rebuild to a lower form. Its own record lists a doubt.", "r²SCAN+rVV10": 1.09, "HSE06-D3(BJ)": 1.19, "rev-vdW-DF2": 1.08, "RPBE": 1.41, "ωB97M-V": 1.11}, {"member": "SiCl₃(CH₃)", "note": "F* + SiCl₃(CH₃) → Cl* + SiFCl₂(CH₃). Si goes to a terminal F that isn't bonded to that Zr atom. The path starts after a move of one of the surface's F, whose barrier is unknown. It's on the prepared surface, which can rebuild to a lower form. Its own record lists a doubt.", "r²SCAN+rVV10": 0.83, "HSE06-D3(BJ)": 0.9, "rev-vdW-DF2": 0.95, "RPBE": 1.9, "ωB97M-V": 0.76}, {"member": "SiCl₄", "note": "F* + SiCl₄ → Cl* + SiFCl₃. Si goes to a terminal F that isn't bonded to that Zr atom. The path starts after a move of one of the surface's F, whose barrier is unknown. No path was converged up to one of its minima, so a higher saddle may lie there. It's on the prepared surface, which can rebuild to a lower form. Its own record lists a doubt.", "r²SCAN+rVV10": 0.91, "HSE06-D3(BJ)": 0.98, "rev-vdW-DF2": 1.04, "RPBE": 2.04, "ωB97M-V": 0.83}, {"member": "SiHCl(CH₃)₂", "note": "F* + SiHCl(CH₃)₂ → Cl* + SiHF(CH₃)₂. Si goes to a terminal F of the same Zr atom. In r²SCAN+rVV10 this path's own products lie 0.4 eV above the saddle. It's on the prepared surface, which can rebuild to a lower form. Its own record lists a doubt.", "r²SCAN+rVV10": 1.09, "HSE06-D3(BJ)": 1.15, "rev-vdW-DF2": 1.04, "RPBE": 1.13, "ωB97M-V": 1.09}, {"member": "SnCl₄", "note": "F* + SnCl₄ → Cl* + SnFCl₃. Sn goes to a bridging F that isn't bonded to that Zr atom. The path starts after a move of one of the surface's F, whose barrier is unknown. In r²SCAN+rVV10 this path's own products lie 0.6 eV above the saddle. Once the gas had left, the ligand moved to another atom. It's on the prepared surface, which can rebuild to a lower form. Its path's highest saddle is another motion's."}, {"member": "TiCl₄", "note": "F* + TiCl₄ → Cl* + TiFCl₃. Ti goes to a terminal F of the same Zr atom. The Ti–F bond is already made at the path's start, and its forming may have a barrier. In r²SCAN+rVV10 this path's own products lie 1.2 eV above the saddle. No path was converged up to one of its minima, so a higher saddle may lie there. It's on the prepared surface, which can rebuild to a lower form. Its own record lists a doubt.", "r²SCAN+rVV10": 0.83, "HSE06-D3(BJ)": 0.86, "rev-vdW-DF2": 0.61, "RPBE": -0.08, "ωB97M-V": 0.89}], "agreement": {"margin": 0.03, "all methods but RPBE": {"on_each_member's_sign": {"agree": 13, "disagree": 0}, "on_each_pair's_order": {"agree": 56, "disagree": 9, "too_close_to_tell": 13}}, "all methods": {"on_each_member's_sign": {"agree": 12, "disagree": 1}, "on_each_pair's_order": {"agree": 41, "disagree": 28, "too_close_to_tell": 9}}, "HSE06-D3(BJ) against r²SCAN+rVV10": {"on_each_member's_sign": {"agree": 13, "disagree": 0}, "on_each_pair's_order": {"agree": 67, "disagree": 0, "too_close_to_tell": 11}, "mean_difference": 0.0631, "mean_absolute_difference_as_percent_of_the_mean_size": 8.3, "mean_absolute_difference_in_changes_between_members_as_percent_of_their_mean_size": 11.9}, "rev-vdW-DF2 against r²SCAN+rVV10": {"on_each_member's_sign": {"agree": 13, "disagree": 0}, "on_each_pair's_order": {"agree": 59, "disagree": 5, "too_close_to_tell": 14}, "mean_difference": 0.0115, "mean_absolute_difference_as_percent_of_the_mean_size": 10.0, "mean_absolute_difference_in_changes_between_members_as_percent_of_their_mean_size": 45.8}, "ωB97M-V against r²SCAN+rVV10": {"on_each_member's_sign": {"agree": 13, "disagree": 0}, "on_each_pair's_order": {"agree": 65, "disagree": 1, "too_close_to_tell": 12}, "mean_difference": -0.0108, "mean_absolute_difference_as_percent_of_the_mean_size": 5.2, "mean_absolute_difference_in_changes_between_members_as_percent_of_their_mean_size": 21.4}, "RPBE against r²SCAN+rVV10": {"on_each_member's_sign": {"agree": 12, "disagree": 1}, "on_each_pair's_order": {"agree": 45, "disagree": 24, "too_close_to_tell": 9}, "mean_difference": 0.308, "mean_absolute_difference_as_percent_of_the_mean_size": 62.3, "mean_absolute_difference_in_changes_between_members_as_percent_of_their_mean_size": 255.5}}}, {"quantity": "the largest rise on the whole way from the reactants to the products, any desorption included, in eV", "methods_and_checks": ["A model of a step in thermal atomic layer etching. Materials and reagents are varied systematically, so this pair needn't be a known or workable etch. A star marks what is bound to the surface. Each gas is the one written molecule, though some would condense or form dimers, as those of Al and Ga do strongly. Plane-wave PAW DFT on slabs in the DFT code, with no zero-point terms. A learned potential proposed the structures, r²SCAN+rVV10 converged them, and any other method is a single point on those. This sort missed our check against the temperatures at which chlorosilanes begin to exchange Cl for F on fluoride powders, which tests only an order. Over 14 cases, the path's highest point over the free reagent in r²SCAN+rVV10 put 16 of 22 like pairs (73%) in the measured order, where the mark was 75% and chance gives 50%. No other reagent or sort of surface was tested. Si(CH₃)₄, which doesn't react, lay above SiCl₄ on 5 of the 5 fluorides that have both values, where the mark was 5 of 6. No single step's measured barrier was found. RPBE has no dispersion term, so can put a state that dispersion binds, as it does a large adsorbed molecule, far too high. The methods' agreement is therefore also counted without it. A search with twice the effort and another seed led DFT to a highest saddle or a product over 0.1 eV lower in 8 of 28 repeated cases (by up to 1.19 eV), and to another sort of outcome in 3. On bare oxides alone, it found a lower one in 4 of 7. "], "members": [{"member": "AlCl(CH₃)₂", "note": "F* + AlCl(CH₃)₂ → Cl* + AlF(CH₃)₂. Al goes to a terminal F of the same Zr atom. The Al–F bond is already made at the path's start, and its forming may have a barrier. In r²SCAN+rVV10 this path's own products lie 1.7 eV above the saddle. It's on the prepared surface, which can rebuild to a lower form. Its path ends far above the lowest product."}, {"member": "AlCl₂(CH₃)", "note": "F* + AlCl₂(CH₃) → Cl* + AlFCl(CH₃). Al goes to a bridging F that isn't bonded to that Zr atom. The Al–F bond is already made at the path's start, and its forming may have a barrier. The path starts after a move of one of the surface's F, whose barrier is unknown. In r²SCAN+rVV10 this path's own products lie 1.1 eV above the saddle. It's on the prepared surface, which can rebuild to a lower form. In r²SCAN+rVV10 it is the leaving molecule's desorption (with any later settling of the surface), after the exchange, from the most strongly bound state that a separate search found, into which no path was calculated. Along the path alone it's 1.63 eV. Its own record lists a doubt.", "r²SCAN+rVV10": 1.93, "HSE06-D3(BJ)": 2.0, "rev-vdW-DF2": 1.57, "RPBE": 0.51, "ωB97M-V": 1.94}, {"member": "AlCl₃", "note": "F* + AlCl₃ → Cl* + AlFCl₂. Al goes to a bridging F of the same Zr atom. The path starts after a move of one of the surface's F, whose barrier is unknown. In r²SCAN+rVV10 this path's own products lie 1.0 eV above the saddle. It's on the prepared surface, which can rebuild to a lower form. In r²SCAN+rVV10 it is the leaving molecule's desorption (with any later settling of the surface), after the exchange, from the most strongly bound state that a separate search found, into which no path was calculated. Along the path alone it's 1.67 eV. Its own record lists a doubt.", "r²SCAN+rVV10": 1.94, "HSE06-D3(BJ)": 1.97, "rev-vdW-DF2": 1.55, "RPBE": 1.18, "ωB97M-V": 1.95}, {"member": "BCl₃", "note": "F* + BCl₃ → Cl* + BFCl₂. B goes to a terminal F that isn't bonded to that Zr atom. The path starts after a move of one of the surface's F, whose barrier is unknown. A rearrangement probably hides the desorption's cost, so it may be far too low. It's on the prepared surface, which can rebuild to a lower form. Its own record lists a doubt.", "r²SCAN+rVV10": 0.45, "HSE06-D3(BJ)": 0.52, "rev-vdW-DF2": 0.54, "RPBE": 1.51, "ωB97M-V": 0.4}, {"member": "CCl₄", "note": "F* + CCl₄ → Cl* + CFCl₃. C goes to a terminal F of the same Zr atom. On its way CCl₃ is held as a cation, with a Bader charge of +0.9. In r²SCAN+rVV10 this path's own products lie 0.5 eV above the saddle. It's on the prepared surface, which can rebuild to a lower form. Its path ends far above the lowest product."}, {"member": "GaCl₃", "note": "F* + GaCl₃ → Cl* + GaFCl₂. Ga goes to a bridging F that isn't bonded to that Zr atom. The Ga–F bond is already made at the path's start, and its forming may have a barrier. The path starts after a move of one of the surface's F, whose barrier is unknown. In r²SCAN+rVV10 this path's own products lie 1.1 eV above the saddle. In r²SCAN+rVV10 another proposed path, which wasn't followed, has a saddle 0.2 eV lower. It's on the prepared surface, which can rebuild to a lower form. Its own record lists a doubt. It counts from the gas bound at another site.", "r²SCAN+rVV10": 1.75, "HSE06-D3(BJ)": 1.84, "rev-vdW-DF2": 1.43, "RPBE": 1.19, "ωB97M-V": 1.79}, {"member": "GeCl₄", "note": "F* + GeCl₄ → Cl* + GeFCl₃. Ge goes to a terminal F that isn't bonded to that Zr atom. The path starts after a move of one of the surface's F, whose barrier is unknown. In r²SCAN+rVV10 this path's own products lie 0.1 eV above the saddle. It's on the prepared surface, which can rebuild to a lower form. Its own record lists a doubt.", "r²SCAN+rVV10": 0.96, "HSE06-D3(BJ)": 1.06, "rev-vdW-DF2": 1.01, "RPBE": 2.24, "ωB97M-V": 1.02}, {"member": "HCl", "note": "F* + HCl → Cl* + HF. H goes to a terminal F that isn't bonded to that Zr atom. Once the gas had left, the ligand moved to another atom. It's on the prepared surface, which can rebuild to a lower form. No saddle was found on its path, and the barrier is unknown."}, {"member": "NbCl₅", "note": "F* + NbCl₅ → Cl* + NbFCl₄. Nb goes to a terminal F of the same Zr atom. The Nb–F bond is already made at the path's start, and its forming may have a barrier. In r²SCAN+rVV10 this path's own products lie 1.3 eV above the saddle. It's on the prepared surface, which can rebuild to a lower form. Its path ends far above the lowest product."}, {"member": "SOCl₂", "note": "F* + SOCl₂ → Cl* + SOFCl. S goes to a terminal F that isn't bonded to that Zr atom. In r²SCAN+rVV10 this path's own products lie 0.2 eV above the saddle. Once the gas had left, the ligand moved to another atom. Only a part of the step has a saddle, so this path may rise further. It's on the prepared surface, which can rebuild to a lower form. Its own record lists a doubt. It counts from the gas bound at another site.", "r²SCAN+rVV10": 1.08, "HSE06-D3(BJ)": 1.07, "rev-vdW-DF2": 0.95, "RPBE": 1.28, "ωB97M-V": 1.08}, {"member": "SiCl(CH₃)₃", "note": "F* + SiCl(CH₃)₃ → Cl* + SiF(CH₃)₃. Si goes to a terminal F of the same Zr atom. In r²SCAN+rVV10 this path's own products lie 0.3 eV above the saddle. It's on the prepared surface, which can rebuild to a lower form. Its path ends far above the lowest product."}, {"member": "SiCl₂(CH₃)₂", "note": "F* + SiCl₂(CH₃)₂ → Cl* + SiFCl(CH₃)₂. Si goes to a terminal F of the same Zr atom. In r²SCAN+rVV10 this path's own products lie 0.2 eV above the saddle. It's on the prepared surface, which can rebuild to a lower form. Its path ends far above the lowest product."}, {"member": "SiCl₃(CH₃)", "note": "F* + SiCl₃(CH₃) → Cl* + SiFCl₂(CH₃). Si goes to a terminal F that isn't bonded to that Zr atom. The path starts after a move of one of the surface's F, whose barrier is unknown. It's on the prepared surface, which can rebuild to a lower form. Its own record lists a doubt.", "r²SCAN+rVV10": 0.83, "HSE06-D3(BJ)": 0.9, "rev-vdW-DF2": 0.95, "RPBE": 2.23, "ωB97M-V": 0.76}, {"member": "SiCl₄", "note": "F* + SiCl₄ → Cl* + SiFCl₃. Si goes to a terminal F that isn't bonded to that Zr atom. The path starts after a move of one of the surface's F, whose barrier is unknown. No path was converged up to one of its minima, so a higher saddle may lie there. A rearrangement probably hides the desorption's cost, so it may be far too low. It's on the prepared surface, which can rebuild to a lower form. Its own record lists a doubt.", "r²SCAN+rVV10": 0.91, "HSE06-D3(BJ)": 0.98, "rev-vdW-DF2": 1.04, "RPBE": 2.36, "ωB97M-V": 0.83}, {"member": "SiHCl(CH₃)₂", "note": "F* + SiHCl(CH₃)₂ → Cl* + SiHF(CH₃)₂. Si goes to a terminal F of the same Zr atom. In r²SCAN+rVV10 this path's own products lie 0.4 eV above the saddle. It's on the prepared surface, which can rebuild to a lower form. Its path ends far above the lowest product."}, {"member": "SnCl₄", "note": "F* + SnCl₄ → Cl* + SnFCl₃. Sn goes to a bridging F that isn't bonded to that Zr atom. The path starts after a move of one of the surface's F, whose barrier is unknown. In r²SCAN+rVV10 this path's own products lie 0.6 eV above the saddle. Once the gas had left, the ligand moved to another atom. Its path's highest saddle is another motion's. It's on the prepared surface, which can rebuild to a lower form. In r²SCAN+rVV10 it is the leaving molecule's desorption (with any later settling of the surface), after the exchange, from the most strongly bound state that a separate search found, into which no path was calculated. Along the path alone it's 1.21 eV. Its own record lists a doubt.", "r²SCAN+rVV10": 1.37, "HSE06-D3(BJ)": 1.4, "rev-vdW-DF2": 1.05, "RPBE": 1.93, "ωB97M-V": 1.4}, {"member": "TiCl₄", "note": "F* + TiCl₄ → Cl* + TiFCl₃. Ti goes to a terminal F of the same Zr atom. The Ti–F bond is already made at the path's start, and its forming may have a barrier. In r²SCAN+rVV10 this path's own products lie 1.2 eV above the saddle. No path was converged up to one of its minima, so a higher saddle may lie there. It's on the prepared surface, which can rebuild to a lower form. Its path ends far above the lowest product."}], "agreement": {"margin": 0.03, "all methods but RPBE": {"on_each_member's_sign": {"agree": 9, "disagree": 0}, "on_each_pair's_order": {"agree": 30, "disagree": 2, "too_close_to_tell": 4}}, "all methods": {"on_each_member's_sign": {"agree": 9, "disagree": 0}, "on_each_pair's_order": {"agree": 6, "disagree": 27, "too_close_to_tell": 3}}, "HSE06-D3(BJ) against r²SCAN+rVV10": {"on_each_member's_sign": {"agree": 9, "disagree": 0}, "on_each_pair's_order": {"agree": 34, "disagree": 0, "too_close_to_tell": 2}, "mean_difference": 0.0578, "mean_absolute_difference_as_percent_of_the_mean_size": 4.8, "mean_absolute_difference_in_changes_between_members_as_percent_of_their_mean_size": 6.2}, "rev-vdW-DF2 against r²SCAN+rVV10": {"on_each_member's_sign": {"agree": 9, "disagree": 0}, "on_each_pair's_order": {"agree": 30, "disagree": 2, "too_close_to_tell": 4}, "mean_difference": -0.126, "mean_absolute_difference_as_percent_of_the_mean_size": 17.0, "mean_absolute_difference_in_changes_between_members_as_percent_of_their_mean_size": 41.5}, "ωB97M-V against r²SCAN+rVV10": {"on_each_member's_sign": {"agree": 9, "disagree": 0}, "on_each_pair's_order": {"agree": 35, "disagree": 0, "too_close_to_tell": 1}, "mean_difference": -0.00556, "mean_absolute_difference_as_percent_of_the_mean_size": 3.1, "mean_absolute_difference_in_changes_between_members_as_percent_of_their_mean_size": 9.3}, "RPBE against r²SCAN+rVV10": {"on_each_member's_sign": {"agree": 9, "disagree": 0}, "on_each_pair's_order": {"agree": 6, "disagree": 27, "too_close_to_tell": 3}, "mean_difference": 0.357, "mean_absolute_difference_as_percent_of_the_mean_size": 77.5, "mean_absolute_difference_in_changes_between_members_as_percent_of_their_mean_size": 198.2}}}, {"quantity": "the saddle's energy from the gas, in eV", "methods_and_checks": ["A model of a step in thermal atomic layer etching. Materials and reagents are varied systematically, so this pair needn't be a known or workable etch. A star marks what is bound to the surface. Each gas is the one written molecule, though some would condense or form dimers, as those of Al and Ga do strongly. Plane-wave PAW DFT on slabs in the DFT code, with no zero-point terms. A learned potential proposed the structures, r²SCAN+rVV10 converged them, and any other method is a single point on those. This sort missed our check against the temperatures at which chlorosilanes begin to exchange Cl for F on fluoride powders, which tests only an order. Over 14 cases, the path's highest point over the free reagent in r²SCAN+rVV10 put 16 of 22 like pairs (73%) in the measured order, where the mark was 75% and chance gives 50%. No other reagent or sort of surface was tested. Si(CH₃)₄, which doesn't react, lay above SiCl₄ on 5 of the 5 fluorides that have both values, where the mark was 5 of 6. No single step's measured barrier was found. RPBE has no dispersion term, so can put a state that dispersion binds, as it does a large adsorbed molecule, far too high. The methods' agreement is therefore also counted without it. A search with twice the effort and another seed led DFT to a highest saddle or a product over 0.1 eV lower in 8 of 28 repeated cases (by up to 1.19 eV), and to another sort of outcome in 3. On bare oxides alone, it found a lower one in 4 of 7. "], "members": [{"member": "AlCl(CH₃)₂", "note": "F* + AlCl(CH₃)₂ → Cl* + AlF(CH₃)₂. Al goes to a terminal F of the same Zr atom. The Al–F bond is already made at the path's start, and its forming may have a barrier. In r²SCAN+rVV10 this path's own products lie 1.7 eV above the saddle. It's on the prepared surface, which can rebuild to a lower form. Its own record lists a doubt.", "r²SCAN+rVV10": -0.67, "HSE06-D3(BJ)": -0.74, "rev-vdW-DF2": -0.48, "RPBE": 0.69, "ωB97M-V": -0.74}, {"member": "AlCl₂(CH₃)", "note": "F* + AlCl₂(CH₃) → Cl* + AlFCl(CH₃). Al goes to a bridging F that isn't bonded to that Zr atom. The Al–F bond is already made at the path's start, and its forming may have a barrier. The path starts after a move of one of the surface's F, whose barrier is unknown. In r²SCAN+rVV10 this path's own products lie 1.1 eV above the saddle. It's on the prepared surface, which can rebuild to a lower form. Its own record lists a doubt.", "r²SCAN+rVV10": -0.92, "HSE06-D3(BJ)": -1.01, "rev-vdW-DF2": -0.68, "RPBE": 0.24, "ωB97M-V": -0.91}, {"member": "AlCl₃", "note": "F* + AlCl₃ → Cl* + AlFCl₂. Al goes to a bridging F of the same Zr atom. The path starts after a move of one of the surface's F, whose barrier is unknown. In r²SCAN+rVV10 this path's own products lie 1.0 eV above the saddle. It's on the prepared surface, which can rebuild to a lower form. Its own record lists a doubt.", "r²SCAN+rVV10": -0.8, "HSE06-D3(BJ)": -0.78, "rev-vdW-DF2": -0.39, "RPBE": 1.18, "ωB97M-V": -0.84}, {"member": "BCl₃", "note": "F* + BCl₃ → Cl* + BFCl₂. B goes to a terminal F that isn't bonded to that Zr atom. The path starts after a move of one of the surface's F, whose barrier is unknown. It's on the prepared surface, which can rebuild to a lower form. Its own record lists a doubt.", "r²SCAN+rVV10": 0.0, "HSE06-D3(BJ)": 0.0, "rev-vdW-DF2": 0.21, "RPBE": 1.51, "ωB97M-V": -0.09}, {"member": "CCl₄", "note": "F* + CCl₄ → Cl* + CFCl₃. C goes to a terminal F of the same Zr atom. On its way CCl₃ is held as a cation, with a Bader charge of +0.9. In r²SCAN+rVV10 this path's own products lie 0.5 eV above the saddle. It's on the prepared surface, which can rebuild to a lower form. Its path's highest saddle is another motion's."}, {"member": "GaCl₃", "note": "F* + GaCl₃ → Cl* + GaFCl₂. Ga goes to a bridging F that isn't bonded to that Zr atom. The Ga–F bond is already made at the path's start, and its forming may have a barrier. The path starts after a move of one of the surface's F, whose barrier is unknown. In r²SCAN+rVV10 this path's own products lie 1.1 eV above the saddle. In r²SCAN+rVV10 another proposed path, which wasn't followed, has a saddle 0.2 eV lower. It's on the prepared surface, which can rebuild to a lower form. Its own record lists a doubt.", "r²SCAN+rVV10": -0.3, "HSE06-D3(BJ)": -0.36, "rev-vdW-DF2": 0.04, "RPBE": 1.19, "ωB97M-V": -0.29}, {"member": "GeCl₄", "note": "F* + GeCl₄ → Cl* + GeFCl₃. Ge goes to a terminal F that isn't bonded to that Zr atom. The path starts after a move of one of the surface's F, whose barrier is unknown. In r²SCAN+rVV10 this path's own products lie 0.1 eV above the saddle. It's on the prepared surface, which can rebuild to a lower form. Its own record lists a doubt.", "r²SCAN+rVV10": 0.36, "HSE06-D3(BJ)": 0.3, "rev-vdW-DF2": 0.64, "RPBE": 2.24, "ωB97M-V": 0.26}, {"member": "HCl", "note": "F* + HCl → Cl* + HF. H goes to a terminal F that isn't bonded to that Zr atom. Once the gas had left, the ligand moved to another atom. It's on the prepared surface, which can rebuild to a lower form. No saddle was found on its path, and the barrier is unknown."}, {"member": "NbCl₅", "note": "F* + NbCl₅ → Cl* + NbFCl₄. Nb goes to a terminal F of the same Zr atom. The Nb–F bond is already made at the path's start, and its forming may have a barrier. In r²SCAN+rVV10 this path's own products lie 1.3 eV above the saddle. It's on the prepared surface, which can rebuild to a lower form. Its own record lists a doubt.", "r²SCAN+rVV10": -0.3, "HSE06-D3(BJ)": -0.45, "rev-vdW-DF2": -0.07, "RPBE": 1.27, "ωB97M-V": -0.42}, {"member": "SOCl₂", "note": "F* + SOCl₂ → Cl* + SOFCl. S goes to a terminal F that isn't bonded to that Zr atom. In r²SCAN+rVV10 this path's own products lie 0.2 eV above the saddle. Once the gas had left, the ligand moved to another atom. It's on the prepared surface, which can rebuild to a lower form. Its path's highest saddle is another motion's."}, {"member": "SiCl(CH₃)₃", "note": "F* + SiCl(CH₃)₃ → Cl* + SiF(CH₃)₃. Si goes to a terminal F of the same Zr atom. In r²SCAN+rVV10 this path's own products lie 0.3 eV above the saddle. It's on the prepared surface, which can rebuild to a lower form. Its own record lists a doubt.", "r²SCAN+rVV10": 0.49, "HSE06-D3(BJ)": 0.43, "rev-vdW-DF2": 0.57, "RPBE": 1.66, "ωB97M-V": 0.44}, {"member": "SiCl₂(CH₃)₂", "note": "F* + SiCl₂(CH₃)₂ → Cl* + SiFCl(CH₃)₂. Si goes to a terminal F of the same Zr atom. In r²SCAN+rVV10 this path's own products lie 0.2 eV above the saddle. It's on the prepared surface, which can rebuild to a lower form. Its own record lists a doubt.", "r²SCAN+rVV10": 0.54, "HSE06-D3(BJ)": 0.46, "rev-vdW-DF2": 0.62, "RPBE": 1.71, "ωB97M-V": 0.5}, {"member": "SiCl₃(CH₃)", "note": "F* + SiCl₃(CH₃) → Cl* + SiFCl₂(CH₃). Si goes to a terminal F that isn't bonded to that Zr atom. The path starts after a move of one of the surface's F, whose barrier is unknown. It's on the prepared surface, which can rebuild to a lower form. Its own record lists a doubt.", "r²SCAN+rVV10": 0.31, "HSE06-D3(BJ)": 0.26, "rev-vdW-DF2": 0.55, "RPBE": 2.23, "ωB97M-V": 0.19}, {"member": "SiCl₄", "note": "F* + SiCl₄ → Cl* + SiFCl₃. Si goes to a terminal F that isn't bonded to that Zr atom. The path starts after a move of one of the surface's F, whose barrier is unknown. No path was converged up to one of its minima, so a higher saddle may lie there. It's on the prepared surface, which can rebuild to a lower form. Its own record lists a doubt.", "r²SCAN+rVV10": 0.46, "HSE06-D3(BJ)": 0.39, "rev-vdW-DF2": 0.69, "RPBE": 2.36, "ωB97M-V": 0.34}, {"member": "SiHCl(CH₃)₂", "note": "F* + SiHCl(CH₃)₂ → Cl* + SiHF(CH₃)₂. Si goes to a terminal F of the same Zr atom. In r²SCAN+rVV10 this path's own products lie 0.4 eV above the saddle. It's on the prepared surface, which can rebuild to a lower form. Its own record lists a doubt.", "r²SCAN+rVV10": 0.43, "HSE06-D3(BJ)": 0.37, "rev-vdW-DF2": 0.52, "RPBE": 1.55, "ωB97M-V": 0.4}, {"member": "SnCl₄", "note": "F* + SnCl₄ → Cl* + SnFCl₃. Sn goes to a bridging F that isn't bonded to that Zr atom. The path starts after a move of one of the surface's F, whose barrier is unknown. In r²SCAN+rVV10 this path's own products lie 0.6 eV above the saddle. Once the gas had left, the ligand moved to another atom. It's on the prepared surface, which can rebuild to a lower form. Its path's highest saddle is another motion's."}, {"member": "TiCl₄", "note": "F* + TiCl₄ → Cl* + TiFCl₃. Ti goes to a terminal F of the same Zr atom. The Ti–F bond is already made at the path's start, and its forming may have a barrier. In r²SCAN+rVV10 this path's own products lie 1.2 eV above the saddle. No path was converged up to one of its minima, so a higher saddle may lie there. It's on the prepared surface, which can rebuild to a lower form. Its own record lists a doubt.", "r²SCAN+rVV10": -0.16, "HSE06-D3(BJ)": -0.27, "rev-vdW-DF2": 0.1, "RPBE": 1.44, "ωB97M-V": -0.23}], "agreement": {"margin": 0.03, "all methods but RPBE": {"on_each_member's_sign": {"agree": 10, "disagree": 3}, "on_each_pair's_order": {"agree": 67, "disagree": 6, "too_close_to_tell": 5}}, "all methods": {"on_each_member's_sign": {"agree": 6, "disagree": 7}, "on_each_pair's_order": {"agree": 64, "disagree": 11, "too_close_to_tell": 3}}, "HSE06-D3(BJ) against r²SCAN+rVV10": {"on_each_member's_sign": {"agree": 12, "disagree": 0, "too_close_to_tell": 1}, "on_each_pair's_order": {"agree": 74, "disagree": 0, "too_close_to_tell": 4}, "mean_difference": -0.0646, "mean_absolute_difference_as_percent_of_the_mean_size": 15.3, "mean_absolute_difference_in_changes_between_members_as_percent_of_their_mean_size": 7.7}, "rev-vdW-DF2 against r²SCAN+rVV10": {"on_each_member's_sign": {"agree": 10, "disagree": 2, "too_close_to_tell": 1}, "on_each_pair's_order": {"agree": 68, "disagree": 4, "too_close_to_tell": 6}, "mean_difference": 0.222, "mean_absolute_difference_as_percent_of_the_mean_size": 50.2, "mean_absolute_difference_in_changes_between_members_as_percent_of_their_mean_size": 18.2}, "ωB97M-V against r²SCAN+rVV10": {"on_each_member's_sign": {"agree": 12, "disagree": 0, "too_close_to_tell": 1}, "on_each_pair's_order": {"agree": 75, "disagree": 0, "too_close_to_tell": 3}, "mean_difference": -0.0638, "mean_absolute_difference_as_percent_of_the_mean_size": 15.2, "mean_absolute_difference_in_changes_between_members_as_percent_of_their_mean_size": 8.8}, "RPBE against r²SCAN+rVV10": {"on_each_member's_sign": {"agree": 6, "disagree": 6, "too_close_to_tell": 1}, "on_each_pair's_order": {"agree": 65, "disagree": 8, "too_close_to_tell": 5}, "mean_difference": 1.53, "mean_absolute_difference_as_percent_of_the_mean_size": 345.5, "mean_absolute_difference_in_changes_between_members_as_percent_of_their_mean_size": 61.5}}}, {"quantity": "the adsorption energy, in eV", "methods_and_checks": ["A model of a step in thermal atomic layer etching. Materials and reagents are varied systematically, so this pair needn't be a known or workable etch. A star marks what is bound to the surface. Each gas is the one written molecule, though some would condense or form dimers, as those of Al and Ga do strongly. Plane-wave PAW DFT on slabs in the DFT code, with no zero-point terms. A learned potential proposed the structures, r²SCAN+rVV10 converged them, and any other method is a single point on those. This sort missed our check against the temperatures at which chlorosilanes begin to exchange Cl for F on fluoride powders, which tests only an order. Over 14 cases, the path's highest point over the free reagent in r²SCAN+rVV10 put 16 of 22 like pairs (73%) in the measured order, where the mark was 75% and chance gives 50%. No other reagent or sort of surface was tested. Si(CH₃)₄, which doesn't react, lay above SiCl₄ on 5 of the 5 fluorides that have both values, where the mark was 5 of 6. No single step's measured barrier was found. RPBE has no dispersion term, so can put a state that dispersion binds, as it does a large adsorbed molecule, far too high. The methods' agreement is therefore also counted without it. A search with twice the effort and another seed led DFT to a highest saddle or a product over 0.1 eV lower in 8 of 28 repeated cases (by up to 1.19 eV), and to another sort of outcome in 3. On bare oxides alone, it found a lower one in 4 of 7. "], "members": [{"member": "AlCl(CH₃)₂", "note": "F* + AlCl(CH₃)₂ → Cl* + AlF(CH₃)₂. The gas is bound as an adduct, by its Al to the surface's F. It's on the prepared surface, which can rebuild to a lower form. Its own record lists a doubt.", "r²SCAN+rVV10": -1.45, "HSE06-D3(BJ)": -1.6, "rev-vdW-DF2": -1.19, "RPBE": -0.04, "ωB97M-V": -1.49}, {"member": "AlCl₂(CH₃)", "note": "F* + AlCl₂(CH₃) → Cl* + AlFCl(CH₃). The gas is bound as an adduct, by its Al to the surface's F. It's on the prepared surface, which can rebuild to a lower form. Its own record lists a doubt.", "r²SCAN+rVV10": -1.42, "HSE06-D3(BJ)": -1.58, "rev-vdW-DF2": -1.14, "RPBE": -0.03, "ωB97M-V": -1.45}, {"member": "AlCl₃", "note": "F* + AlCl₃ → Cl* + AlFCl₂. The gas is bound as an adduct, by its Al to the surface's F. It's on the prepared surface, which can rebuild to a lower form. Its own record lists a doubt.", "r²SCAN+rVV10": -1.5, "HSE06-D3(BJ)": -1.56, "rev-vdW-DF2": -1.13, "RPBE": 0.21, "ωB97M-V": -1.56}, {"member": "BCl₃", "note": "F* + BCl₃ → Cl* + BFCl₂. It's on the prepared surface, which can rebuild to a lower form. Its own record lists a doubt.", "r²SCAN+rVV10": -0.44, "HSE06-D3(BJ)": -0.52, "rev-vdW-DF2": -0.33, "RPBE": 0.35, "ωB97M-V": -0.48}, {"member": "CCl₄", "note": "F* + CCl₄ → Cl* + CFCl₃. It's on the prepared surface, which can rebuild to a lower form. Its own record lists a doubt.", "r²SCAN+rVV10": -0.46, "HSE06-D3(BJ)": -0.53, "rev-vdW-DF2": -0.35, "RPBE": 0.33}, {"member": "GaCl₃", "note": "F* + GaCl₃ → Cl* + GaFCl₂. The gas is bound as an adduct, by its Ga to the surface's F. It's on the prepared surface, which can rebuild to a lower form. Its own record lists a doubt.", "r²SCAN+rVV10": -0.99, "HSE06-D3(BJ)": -1.14, "rev-vdW-DF2": -0.69, "RPBE": 0.36, "ωB97M-V": -1.02}, {"member": "GeCl₄", "note": "F* + GeCl₄ → Cl* + GeFCl₃. It's on the prepared surface, which can rebuild to a lower form. Its own record lists a doubt.", "r²SCAN+rVV10": -0.48, "HSE06-D3(BJ)": -0.61, "rev-vdW-DF2": -0.36, "RPBE": 0.35, "ωB97M-V": -0.52}, {"member": "HCl", "note": "F* + HCl → Cl* + HF. Once the gas had left, the ligand moved to another atom. It's on the prepared surface, which can rebuild to a lower form. Its own record lists a doubt.", "r²SCAN+rVV10": -0.38, "HSE06-D3(BJ)": -0.39, "rev-vdW-DF2": -0.28, "RPBE": 0.27, "ωB97M-V": -0.38}, {"member": "NbCl₅", "note": "F* + NbCl₅ → Cl* + NbFCl₄. The gas is bound as an adduct, by its Nb to the surface's F. It's on the prepared surface, which can rebuild to a lower form. Its own record lists a doubt.", "r²SCAN+rVV10": -0.81, "HSE06-D3(BJ)": -0.94, "rev-vdW-DF2": -0.57, "RPBE": 0.47, "ωB97M-V": -0.88}, {"member": "SOCl₂", "note": "F* + SOCl₂ → Cl* + SOFCl. Once the gas had left, the ligand moved to another atom. It's on the prepared surface, which can rebuild to a lower form. Its own record lists a doubt.", "r²SCAN+rVV10": -0.71, "HSE06-D3(BJ)": -0.87, "rev-vdW-DF2": -0.53, "RPBE": 0.33, "ωB97M-V": -0.86}, {"member": "SiCl(CH₃)₃", "note": "F* + SiCl(CH₃)₃ → Cl* + SiF(CH₃)₃. It's on the prepared surface, which can rebuild to a lower form. Its own record lists a doubt.", "r²SCAN+rVV10": -0.61, "HSE06-D3(BJ)": -0.71, "rev-vdW-DF2": -0.48, "RPBE": 0.4, "ωB97M-V": -0.66}, {"member": "SiCl₂(CH₃)₂", "note": "F* + SiCl₂(CH₃)₂ → Cl* + SiFCl(CH₃)₂. It's on the prepared surface, which can rebuild to a lower form. Its own record lists a doubt.", "r²SCAN+rVV10": -0.56, "HSE06-D3(BJ)": -0.73, "rev-vdW-DF2": -0.46, "RPBE": 0.3, "ωB97M-V": -0.61}, {"member": "SiCl₃(CH₃)", "note": "F* + SiCl₃(CH₃) → Cl* + SiFCl₂(CH₃). It's on the prepared surface, which can rebuild to a lower form. Its own record lists a doubt.", "r²SCAN+rVV10": -0.52, "HSE06-D3(BJ)": -0.64, "rev-vdW-DF2": -0.41, "RPBE": 0.33, "ωB97M-V": -0.57}, {"member": "SiCl₄", "note": "F* + SiCl₄ → Cl* + SiFCl₃. It's on the prepared surface, which can rebuild to a lower form. Its own record lists a doubt.", "r²SCAN+rVV10": -0.45, "HSE06-D3(BJ)": -0.59, "rev-vdW-DF2": -0.35, "RPBE": 0.32, "ωB97M-V": -0.49}, {"member": "SiHCl(CH₃)₂", "note": "F* + SiHCl(CH₃)₂ → Cl* + SiHF(CH₃)₂. It's on the prepared surface, which can rebuild to a lower form. Its own record lists a doubt.", "r²SCAN+rVV10": -0.66, "HSE06-D3(BJ)": -0.78, "rev-vdW-DF2": -0.52, "RPBE": 0.42, "ωB97M-V": -0.69}, {"member": "SnCl₄", "note": "F* + SnCl₄ → Cl* + SnFCl₃. Once the gas had left, the ligand moved to another atom. It's on the prepared surface, which can rebuild to a lower form. Its own record lists a doubt.", "r²SCAN+rVV10": -0.55, "HSE06-D3(BJ)": -0.7, "rev-vdW-DF2": -0.4, "RPBE": 0.4, "ωB97M-V": -0.59}, {"member": "TiCl₄", "note": "F* + TiCl₄ → Cl* + TiFCl₃. The gas is bound as an adduct, by its Ti to the surface's F. It's on the prepared surface, which can rebuild to a lower form. Its own record lists a doubt.", "r²SCAN+rVV10": -1.0, "HSE06-D3(BJ)": -1.13, "rev-vdW-DF2": -0.51, "RPBE": 1.52, "ωB97M-V": -1.12}], "agreement": {"margin": 0.03, "all methods but RPBE": {"on_each_member's_sign": {"agree": 17, "disagree": 0}, "on_each_pair's_order": {"agree": 114, "disagree": 3, "too_close_to_tell": 19}}, "all methods": {"on_each_member's_sign": {"agree": 1, "disagree": 15, "too_close_to_tell": 1}, "on_each_pair's_order": {"agree": 50, "disagree": 55, "too_close_to_tell": 31}}, "HSE06-D3(BJ) against r²SCAN+rVV10": {"on_each_member's_sign": {"agree": 17, "disagree": 0}, "on_each_pair's_order": {"agree": 122, "disagree": 1, "too_close_to_tell": 13}, "mean_difference": -0.119, "mean_absolute_difference_as_percent_of_the_mean_size": 15.6, "mean_absolute_difference_in_changes_between_members_as_percent_of_their_mean_size": 11.5}, "rev-vdW-DF2 against r²SCAN+rVV10": {"on_each_member's_sign": {"agree": 17, "disagree": 0}, "on_each_pair's_order": {"agree": 118, "disagree": 2, "too_close_to_tell": 16}, "mean_difference": 0.194, "mean_absolute_difference_as_percent_of_the_mean_size": 25.3, "mean_absolute_difference_in_changes_between_members_as_percent_of_their_mean_size": 29.4}, "ωB97M-V against r²SCAN+rVV10": {"on_each_member's_sign": {"agree": 16, "disagree": 0}, "on_each_pair's_order": {"agree": 112, "disagree": 0, "too_close_to_tell": 8}, "mean_difference": -0.0525, "mean_absolute_difference_as_percent_of_the_mean_size": 6.7, "mean_absolute_difference_in_changes_between_members_as_percent_of_their_mean_size": 8.5}, "RPBE against r²SCAN+rVV10": {"on_each_member's_sign": {"agree": 1, "disagree": 15, "too_close_to_tell": 1}, "on_each_pair's_order": {"agree": 51, "disagree": 53, "too_close_to_tell": 32}, "mean_difference": 1.13, "mean_absolute_difference_as_percent_of_the_mean_size": 148.4, "mean_absolute_difference_in_changes_between_members_as_percent_of_their_mean_size": 115.4}}}, {"quantity": "the reaction energy, in eV", "methods_and_checks": ["A model of a step in thermal atomic layer etching. Materials and reagents are varied systematically, so this pair needn't be a known or workable etch. A star marks what is bound to the surface. Each gas is the one written molecule, though some would condense or form dimers, as those of Al and Ga do strongly. Plane-wave PAW DFT on slabs in the DFT code, with no zero-point terms. A learned potential proposed the structures, r²SCAN+rVV10 converged them, and any other method is a single point on those. This sort missed our check against the temperatures at which chlorosilanes begin to exchange Cl for F on fluoride powders, which tests only an order. Over 14 cases, the path's highest point over the free reagent in r²SCAN+rVV10 put 16 of 22 like pairs (73%) in the measured order, where the mark was 75% and chance gives 50%. No other reagent or sort of surface was tested. Si(CH₃)₄, which doesn't react, lay above SiCl₄ on 5 of the 5 fluorides that have both values, where the mark was 5 of 6. No single step's measured barrier was found. RPBE has no dispersion term, so can put a state that dispersion binds, as it does a large adsorbed molecule, far too high. The methods' agreement is therefore also counted without it. A search with twice the effort and another seed led DFT to a highest saddle or a product over 0.1 eV lower in 8 of 28 repeated cases (by up to 1.19 eV), and to another sort of outcome in 3. On bare oxides alone, it found a lower one in 4 of 7. "], "members": [{"member": "AlCl(CH₃)₂", "note": "F* + AlCl(CH₃)₂ → Cl* + AlF(CH₃)₂. It's on the prepared surface, which can rebuild to a lower form. The surface after is in the lowest form that was found with the ligand on that atom, and not the path's own. Its own record lists a doubt.", "r²SCAN+rVV10": 0.19, "rev-vdW-DF2": 0.16, "RPBE": 0.34, "HSE06-D3(BJ)": 0.13, "ωB97M-V": 0.18}, {"member": "AlCl₂(CH₃)", "note": "F* + AlCl₂(CH₃) → Cl* + AlFCl(CH₃). It's on the prepared surface, which can rebuild to a lower form. Its own record lists a doubt.", "r²SCAN+rVV10": 0.16, "HSE06-D3(BJ)": 0.11, "rev-vdW-DF2": 0.14, "RPBE": 0.32, "ωB97M-V": 0.16}, {"member": "AlCl₃", "note": "F* + AlCl₃ → Cl* + AlFCl₂. It's on the prepared surface, which can rebuild to a lower form. Its own record lists a doubt.", "r²SCAN+rVV10": 0.17, "HSE06-D3(BJ)": 0.12, "rev-vdW-DF2": 0.15, "RPBE": 0.33, "ωB97M-V": 0.17}, {"member": "BCl₃", "note": "F* + BCl₃ → Cl* + BFCl₂. It's on the prepared surface, which can rebuild to a lower form. Its own record lists a doubt.", "r²SCAN+rVV10": -0.2, "HSE06-D3(BJ)": -0.26, "rev-vdW-DF2": -0.15, "RPBE": 0.01, "ωB97M-V": -0.22}, {"member": "CCl₄", "note": "F* + CCl₄ → Cl* + CFCl₃. It's on the prepared surface, which can rebuild to a lower form. The surface after is in the lowest form that was found with the ligand on that atom, and not the path's own. Its own record lists a doubt.", "r²SCAN+rVV10": 0.14, "rev-vdW-DF2": 0.23, "RPBE": 0.33, "HSE06-D3(BJ)": 0.09, "ωB97M-V": 0.18}, {"member": "GaCl₃", "note": "F* + GaCl₃ → Cl* + GaFCl₂. It's on the prepared surface, which can rebuild to a lower form. Its own record lists a doubt.", "r²SCAN+rVV10": 0.75, "HSE06-D3(BJ)": 0.7, "rev-vdW-DF2": 0.74, "RPBE": 0.88, "ωB97M-V": 0.77}, {"member": "GeCl₄", "note": "F* + GeCl₄ → Cl* + GeFCl₃. It's on the prepared surface, which can rebuild to a lower form. Its own record lists a doubt.", "r²SCAN+rVV10": 0.48, "HSE06-D3(BJ)": 0.45, "rev-vdW-DF2": 0.52, "RPBE": 0.65, "ωB97M-V": 0.5}, {"member": "HCl", "note": "F* + HCl → Cl* + HF. Once the gas had left, the ligand moved to another atom. It's on the prepared surface, which can rebuild to a lower form. Its own record lists a doubt.", "r²SCAN+rVV10": 0.39, "HSE06-D3(BJ)": 0.23, "rev-vdW-DF2": 0.39, "RPBE": 0.67, "ωB97M-V": 0.34}, {"member": "NbCl₅", "note": "F* + NbCl₅ → Cl* + NbFCl₄. It's on the prepared surface, which can rebuild to a lower form. The surface after is in the lowest form that was found with the ligand on that atom, and not the path's own. Its own record lists a doubt.", "r²SCAN+rVV10": 0.16, "rev-vdW-DF2": 0.18, "RPBE": 0.29, "HSE06-D3(BJ)": 0.14, "ωB97M-V": 0.12}, {"member": "SOCl₂", "note": "F* + SOCl₂ → Cl* + SOFCl. Once the gas had left, the ligand moved to another atom. It's on the prepared surface, which can rebuild to a lower form. Its own record lists a doubt.", "r²SCAN+rVV10": 0.37, "HSE06-D3(BJ)": 0.19, "rev-vdW-DF2": 0.42, "RPBE": 0.61, "ωB97M-V": 0.22}, {"member": "SiCl(CH₃)₃", "note": "F* + SiCl(CH₃)₃ → Cl* + SiF(CH₃)₃. It's on the prepared surface, which can rebuild to a lower form. The surface after is in the lowest form that was found with the ligand on that atom, and not the path's own. Its own record lists a doubt.", "r²SCAN+rVV10": 0.01, "rev-vdW-DF2": 0.04, "RPBE": 0.21, "HSE06-D3(BJ)": -0.02, "ωB97M-V": 0.02}, {"member": "SiCl₂(CH₃)₂", "note": "F* + SiCl₂(CH₃)₂ → Cl* + SiFCl(CH₃)₂. It's on the prepared surface, which can rebuild to a lower form. The surface after is in the lowest form that was found with the ligand on that atom, and not the path's own. Its own record lists a doubt.", "r²SCAN+rVV10": -0.07, "rev-vdW-DF2": -0.03, "RPBE": 0.14, "HSE06-D3(BJ)": -0.1, "ωB97M-V": -0.06}, {"member": "SiCl₃(CH₃)", "note": "F* + SiCl₃(CH₃) → Cl* + SiFCl₂(CH₃). It's on the prepared surface, which can rebuild to a lower form. Its own record lists a doubt.", "r²SCAN+rVV10": -0.12, "HSE06-D3(BJ)": -0.14, "rev-vdW-DF2": -0.07, "RPBE": 0.1, "ωB97M-V": -0.1}, {"member": "SiCl₄", "note": "F* + SiCl₄ → Cl* + SiFCl₃. It's on the prepared surface, which can rebuild to a lower form. Its own record lists a doubt.", "r²SCAN+rVV10": -0.14, "HSE06-D3(BJ)": -0.16, "rev-vdW-DF2": -0.08, "RPBE": 0.09, "ωB97M-V": -0.12}, {"member": "SiHCl(CH₃)₂", "note": "F* + SiHCl(CH₃)₂ → Cl* + SiHF(CH₃)₂. It's on the prepared surface, which can rebuild to a lower form. The surface after is in the lowest form that was found with the ligand on that atom, and not the path's own. Its own record lists a doubt.", "r²SCAN+rVV10": 0.01, "rev-vdW-DF2": 0.04, "RPBE": 0.22, "HSE06-D3(BJ)": -0.02, "ωB97M-V": 0.02}, {"member": "SnCl₄", "note": "F* + SnCl₄ → Cl* + SnFCl₃. Once the gas had left, the ligand moved to another atom. It's on the prepared surface, which can rebuild to a lower form. Its own record lists a doubt.", "r²SCAN+rVV10": 0.66, "HSE06-D3(BJ)": 0.56, "rev-vdW-DF2": 0.65, "RPBE": 0.74, "ωB97M-V": 0.67}, {"member": "TiCl₄", "note": "F* + TiCl₄ → Cl* + TiFCl₃. It's on the prepared surface, which can rebuild to a lower form. The surface after is in the lowest form that was found with the ligand on that atom, and not the path's own. Its own record lists a doubt.", "r²SCAN+rVV10": 0.19, "rev-vdW-DF2": 0.19, "RPBE": 0.3, "HSE06-D3(BJ)": 0.13, "ωB97M-V": 0.16}], "agreement": {"margin": 0.03, "all methods but RPBE": {"on_each_member's_sign": {"agree": 14, "disagree": 0, "too_close_to_tell": 3}, "on_each_pair's_order": {"agree": 118, "disagree": 4, "too_close_to_tell": 14}}, "all methods": {"on_each_member's_sign": {"agree": 11, "disagree": 3, "too_close_to_tell": 3}, "on_each_pair's_order": {"agree": 117, "disagree": 4, "too_close_to_tell": 15}}, "rev-vdW-DF2 against r²SCAN+rVV10": {"on_each_member's_sign": {"agree": 14, "disagree": 0, "too_close_to_tell": 3}, "on_each_pair's_order": {"agree": 118, "disagree": 2, "too_close_to_tell": 16}, "mean_difference": 0.0218, "mean_absolute_difference_as_percent_of_the_mean_size": 13.1, "mean_absolute_difference_in_changes_between_members_as_percent_of_their_mean_size": 12.7}, "HSE06-D3(BJ) against r²SCAN+rVV10": {"on_each_member's_sign": {"agree": 15, "disagree": 0, "too_close_to_tell": 2}, "on_each_pair's_order": {"agree": 120, "disagree": 0, "too_close_to_tell": 16}, "mean_difference": -0.0588, "mean_absolute_difference_as_percent_of_the_mean_size": 23.8, "mean_absolute_difference_in_changes_between_members_as_percent_of_their_mean_size": 14.8}, "ωB97M-V against r²SCAN+rVV10": {"on_each_member's_sign": {"agree": 15, "disagree": 0, "too_close_to_tell": 2}, "on_each_pair's_order": {"agree": 118, "disagree": 0, "too_close_to_tell": 18}, "mean_difference": -0.00824, "mean_absolute_difference_as_percent_of_the_mean_size": 10.9, "mean_absolute_difference_in_changes_between_members_as_percent_of_their_mean_size": 13.5}, "RPBE against r²SCAN+rVV10": {"on_each_member's_sign": {"agree": 11, "disagree": 3, "too_close_to_tell": 3}, "on_each_pair's_order": {"agree": 117, "disagree": 0, "too_close_to_tell": 19}, "mean_difference": 0.181, "mean_absolute_difference_as_percent_of_the_mean_size": 73.2, "mean_absolute_difference_in_changes_between_members_as_percent_of_their_mean_size": 19.3}}}]}